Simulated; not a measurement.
{"formula": "Co4SnS8", "space_group": "F-43m", "property": "electric field gradients and quadrupole couplings", "method": {"name": "r²SCAN", "program": "dft", "known_error": "In our tests on 74 crystals, 83 quadrupole couplings of various elements lay typically 10% from the measured ones, and within 25% four times in five, though small ones can be far off."}, "notes": ["The gradients are for atoms at rest. Vzz is the tensor's principal value of largest size. A coupling is the size of eQVzz/h, for the isotope's tabulated quadrupole moment Q (Stone, IAEA, INDC(NDS)-0833, 2021). A site's number counts its element's sites in the structure's order.", "Spin–orbit coupling is left out, which can move the gradients at and beside Sn. In our tests it moved some heavy elements' by next to nothing, and Bi's in Bi₂Se₃ by over half."], "structure": {"cell": {"a": 9.742}, "sites": [["Co", "16e", 0.3808, 0.3808, 0.3808], ["Sn", "4a", 0, 0, 0], ["S", "16e", 0.1429, 0.1429, 0.1429], ["S", "16e", 0.6075, 0.6075, 0.6075]], "relaxed_in": "r²SCAN", "starting_structure": "a calculated one from the Alexandria database"}, "values": {"sites": {"Co": {"Vzz_1e21_V_per_m2": -1.23, "asymmetry": 0.0, "Vzz_axis": "along ⟨111⟩", "isotope": "59Co", "quadrupole_coupling_size_MHz": 12.5, "highest_NQR_line_MHz": 2.67}, "Sn": {"Vzz_1e21_V_per_m2": 0.0}, "S1": {"Vzz_1e21_V_per_m2": 10.5, "asymmetry": 0.0, "isotope": "33S", "quadrupole_coupling_size_MHz": 17.6, "highest_NQR_line_MHz": 8.79}, "S2": {"Vzz_1e21_V_per_m2": -3.38, "asymmetry": 0.0, "isotope": "33S", "quadrupole_coupling_size_MHz": 5.67, "highest_NQR_line_MHz": 2.84}}}, "ground_state": {"method": "r²SCAN", "program": "dft", "energy_above_hull_meV_per_atom": 48, "magnetic_order": "none"}, "notes_on_the_results": {"notes": ["Among the atoms of Co, Vzz lies along 4 different directions.", "By Löwdin's projections, Co's d orbitals hold 7.76 electrons, and dxy + dx²−y² − (dxz + dyz)/2 − dz² is +0.04, with z along the axis of Vzz. These counts move charge from anions to cations, so they compare only between sites with like neighbours, and to about 0.03 electron. A positive imbalance makes Vzz more positive, but uneven p orbitals, which aren't counted, often outweigh it.", "The remaining notes are on the crystal's structure and ground state.", "At its size, the gap in r²SCAN is typically 20 to 40% too narrow, by our tests, and can be under half the real one."]}, "run_times": {"this_property": ["r²SCAN single point with electric field gradients (13 atoms, 6×6×6 k-mesh): 12 s on 4 vCPUs (AMD EPYC).", "r²SCAN single point (13 atoms, 6×6×6 k-mesh): 14 s on 4 vCPUs (AMD EPYC).", "Together these used 1.7 vCPU-minutes."]}}